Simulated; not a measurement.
{"material": "amorphous Hf₅₄Zr₃₃Al₁₃ oxide", "nominal_atomic_percent": {"Al": 4.43, "Hf": 18.4, "O": 65.93, "Zr": 11.24}, "how_its_cells_were_made": "The learned potential PET-MAD-S 1.6 cooled 6 melts of about 98 atoms (starting temperature 4200 to 4500 K) at 93 to 99 K/ps, with its pressure corrected to DFT's, to 45% of their starting temperature, and then to 300 K in a few ps. VASP, in r²SCAN+rVV10 without spin, then relaxed each glass's atoms and volume at 0 K. Springs kept the hot anions from pairing. So fast a quench leaves more disorder than a real glass has, and the composition may really crystallise or unmix.", "cell": "Number 4 of 6. One cell's values scatter about the glass's.", "atoms_in_the_cell": {"Al": 6, "Hf": 18, "O": 67, "Zr": 11}, "structure": {"method": "A learned potential's quench, last relaxed in r²SCAN+rVV10 by our DFT code.", "cubic_cell_side_angstrom": 10.594, "positions_angstrom": {"Al": [[7.95, 6.37, 3.34], [0.6, 9.49, 3.94], [7.51, 9.01, 3.66], [5.8, 1.04, 3.32], [9.87, 3.24, 10.2], [0.16, 1.5, 1.81]], "Hf": [[6.4, 0.86, 7.05], [2.64, 2.9, 4.13], [0.96, 5.99, 3.84], [8.95, 1.38, 4.22], [9.09, 9.72, 6.75], [3.58, 7.78, 3.97], [1.72, 4.87, 0.35], [7.12, 8.61, 9.08], [3.66, 0.14, 5.64], [8.87, 6.0, 6.2], [10.39, 2.37, 6.95], [7.55, 3.47, 2.22], [2.02, 8.92, 0.63], [10.49, 10.43, 9.56], [5.23, 8.8, 1.24], [4.47, 3.22, 8.4], [4.44, 5.26, 2.14], [10.13, 6.71, 8.94]], "O": [[4.27, 0.04, 0.63], [4.74, 8.88, 5.2], [2.28, 9.53, 4.62], [10.58, 4.88, 9.8], [5.87, 10.28, 8.87], [8.55, 10.11, 8.87], [6.56, 1.7, 1.51], [1.57, 4.45, 4.95], [3.48, 6.11, 0.54], [0.67, 8.03, 2.89], [6.05, 4.56, 1.22], [3.8, 8.48, 10.11], [3.31, 8.78, 2.19], [4.36, 1.26, 7.45], [10.47, 2.21, 5.02], [7.41, 7.51, 4.7], [9.48, 1.11, 0.29], [8.66, 7.37, 10.25], [6.17, 9.89, 2.9], [3.9, 4.1, 6.6], [8.37, 8.0, 2.52], [6.03, 7.23, 10.54], [5.54, 0.76, 5.19], [6.97, 9.61, 0.36], [6.19, 3.05, 6.72], [5.78, 4.71, 9.06], [3.06, 4.7, 9.03], [7.08, 2.24, 3.86], [8.99, 4.02, 6.5], [3.16, 3.76, 1.4], [8.53, 7.69, 7.45], [10.32, 0.21, 3.14], [5.6, 7.54, 8.12], [1.54, 2.23, 2.74], [0.14, 8.61, 8.26], [8.4, 10.06, 4.7], [4.72, 6.33, 5.21], [1.9, 10.08, 9.52], [2.83, 6.09, 3.11], [9.28, 2.59, 8.67], [6.55, 2.08, 8.91], [7.03, 4.89, 3.76], [0.07, 0.43, 7.53], [0.79, 2.85, 0.43], [9.52, 6.05, 4.29], [0.16, 6.16, 7.06], [8.18, 3.56, 0.14], [8.37, 5.48, 8.71], [1.06, 7.03, 10.48], [4.42, 3.95, 3.77], [10.48, 9.08, 0.47], [6.89, 5.62, 6.49], [3.12, 9.66, 7.26], [1.24, 3.49, 7.58], [8.41, 5.64, 1.73], [6.97, 9.46, 6.85], [2.02, 7.04, 5.33], [1.51, 0.31, 1.2], [9.32, 2.53, 2.5], [2.68, 6.94, 7.88], [4.06, 1.42, 3.09], [5.24, 7.2, 2.62], [8.36, 1.21, 6.47], [3.57, 1.99, 9.77], [2.47, 1.66, 5.56], [0.52, 5.52, 1.92], [10.56, 8.94, 5.55]], "Zr": [[5.98, 7.62, 6.17], [3.85, 0.0, 9.11], [7.32, 5.61, 10.53], [7.39, 0.95, 10.46], [1.61, 8.42, 6.83], [2.13, 5.09, 6.94], [9.94, 7.32, 1.4], [4.19, 6.54, 9.29], [7.62, 3.73, 8.04], [3.06, 1.66, 1.25], [5.63, 4.46, 5.31]]}}, "density": {"method": "The volume that VASP's r²SCAN+rVV10 gave after the learned potential's quench.", "known_error": "It was 4% from the measured density (root mean square) in 45 oxide glasses and dense films.", "g_per_cm3": 7.61}, "thermal_conductivity": {"method": "Calculated by the harmonic theory of Allen and Feldman, in r²SCAN+rVV10 without spin, by our plane-wave PAW DFT code. That relaxed the cell's atoms again at its volume, to 0.003 eV/Å, and found its force constants by perturbation theory, at 500 eV and Γ. They were interpolated to 4×4×4 wavevectors, with the long-ranged forces of the Born charges. A mode's diffusivity sums its couplings to the others by the heat flux, and we gave that sum's delta function a Gaussian's standard deviation of 1.2 meV, which is four spacings of the lower half of the modes. The modes have Bose–Einstein statistics, and the structure is frozen at every temperature. Anharmonicity, the long free paths of sound waves, any electrons' heat and a film's interfaces are left out.", "known_error": "It usually reads low, and it failed its check on films. For about 55 bulk oxide glasses at room temperature, it gave a median 0.8 of the measured value, and 0.65 to 1.1 for eight in ten. About a quarter of those were measured as diffusivities, which we multiplied by our own heat capacities. For 19 oxide and nitride films the median was 0.8 too, but that range was 0.5 to 1.6, and it predicted the changes between one laboratory's films no better than assuming none. In–Zn and In–Ga–Zn oxides read 0.45 to 0.75, and no oxide of Hf or Zr could be checked. Other temperatures are nearly unchecked, and the cold values can be much lower still, as Si₃N₄'s was at 100 K.", "at_300_k_w_per_m_k": 0.897, "along_x_y_and_z_at_300_k_w_per_m_k": [0.907, 0.881, 0.904], "by_temperature_w_per_m_k": {"100 K": 0.402, "150 K": 0.581, "200 K": 0.72, "250 K": 0.823, "300 K": 0.897, "400 K": 0.991, "500 K": 1.04, "600 K": 1.08}}, "dielectric_response": {"method": "Perturbation theory in r²SCAN+rVV10 by our DFT code, on a shifted 2×2×2 mesh, with the ions' part from the harmonic modes at Γ. One soft mode can dominate that part in a cell.", "known_error": "These weren't themselves checked against measurements. In 356 oxide cells both constants were a median 2% above those of a method in VASP, whose static constant erred by about 25% against measured oxides. That one was 1.6 to 1.8 times too high for five of nine films with much La or Zr, and only 0.4 to 0.6 of the four highest measured constants, those of Nb₂O₅, SrTa₂O₆, LaLuO₃ and a bismuth borate.", "electronic_dielectric_constant": 4.41, "static_dielectric_constant": 20.0, "mean_born_charges_e": {"Al": 3.16, "Hf": 4.98, "O": -2.46, "Zr": 5.1}}, "run_times": ["r²SCAN+rVV10 relaxation, perturbation theory with a field and Allen–Feldman sums in our DFT code (102 atoms): 700 s on 16 vCPUs (Intel Xeon)."]}